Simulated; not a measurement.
{"formula": "Mg2VAu8", "space_group": "C2/m", "property": "Mössbauer parameters", "of": {"nucleus": "197Au"}, "method": {"name": "r²SCAN", "program": "dft", "known_error": "Those of linear gold(I) were 11 to 38% too small, and those of square-planar gold(III) up to 1.9 mm/s off, most of all where the measured one is near zero. These runs use the DFT code's usual PAW data, as the ground state did."}, "notes": ["The hyperfine field rests on the calculated magnetic order, leaves out its orbital and dipolar parts, which can be as large, and isn't given as a value. It has hardly been tested at this nucleus, and may be several times off.", "Spin–orbit coupling is left out, which can move the gradients at and beside Au. In our tests it moved some heavy elements' by next to nothing, and Bi's in Bi₂Se₃ by over half.", "The gradients are those of the magnetic state, whose order, uneven filling of the orbitals or slight distortion can give a site a gradient or an asymmetry that the structure's symmetry forbids.", "Where the asymmetry is near 1, the signs and Vzz's axis say little.", "The remaining notes are on the crystal's structure and ground state.", "r²SCAN can give a metal moments that are too large, or that the real one lacks, and can choose the wrong order."], "caution": "Some of these results are doubtful; see the notes after them.", "values": {"sites": {"Au1": {"isomer_shift_mm_per_s": null, "quadrupole_splitting_mm_per_s": 1.03, "Vzz_1e21_V_per_m2": 9.23, "asymmetry": 0.58, "Vzz_axis": "at 52° to its shortest bond (to Mg)", "contact_hyperfine_field_T": null}, "Au2": {"isomer_shift_mm_per_s": null, "quadrupole_splitting_mm_per_s": -0.18, "Vzz_1e21_V_per_m2": -1.67, "asymmetry": 0.35, "Vzz_axis": "at 42° to its shortest bond (to V)", "contact_hyperfine_field_T": null}, "Au3": {"isomer_shift_mm_per_s": null, "quadrupole_splitting_mm_per_s": 1.18, "Vzz_1e21_V_per_m2": 10.4, "asymmetry": 0.64, "Vzz_axis": "at 49° to its shortest bond (to Mg)", "contact_hyperfine_field_T": null}, "Au4": {"isomer_shift_mm_per_s": null, "quadrupole_splitting_mm_per_s": 0.6, "Vzz_1e21_V_per_m2": 4.99, "asymmetry": 0.91, "Vzz_axis": "at 45° to its shortest bond (to Mg)", "contact_hyperfine_field_T": null}}}, "structure": {"cell": {"a": 14.654, "b": 4.11, "c": 6.552, "beta": 106.55}, "sites": [["Mg", "4i", 0.2784, 0, 0.3461], ["V", "2a", 0, 0, 0], ["Au", "4i", 0.0988, 0, 0.4482], ["Au", "4i", 0.177, 0, 0.9065], ["Au", "4i", 0.3582, 0, 0.8094], ["Au", "4i", 0.4592, 0, 0.2678]], "relaxed_in": "r²SCAN", "starting_structure": "a calculated one from the Alexandria database"}, "ground_state": {"method": "r²SCAN", "program": "dft", "energy_above_hull_meV_per_atom": 48, "magnetic_order": "antiferromagnetic"}, "notes_on_the_results": {"notes": ["The parameters are for atoms at rest. Velocities are for the γ ray of 77.3 keV. The splitting has the sign of eQVzz, for the ground level's tabulated quadrupole moment Q of +547 mb (Stone, IAEA, INDC(NDS)-0833, 2021). A site's number counts its element's sites in the structure's order.", "At Au1 the isomer shift comes out as +1.74 mm/s.", "At Au1 the calculation gives a contact hyperfine field of size 23.1 T.", "At Au2 the isomer shift comes out as +1.42 mm/s.", "At Au2, a coarser mesh of k-points changes the quadrupole splitting by 0.01 mm/s.", "At Au2 the calculation gives a contact hyperfine field of size 9.3 T.", "At Au3 the isomer shift comes out as +1.70 mm/s.", "At Au3 the calculation gives a contact hyperfine field of size 20.8 T.", "At Au4 the isomer shift comes out as +1.41 mm/s.", "At Au4 the calculation gives a contact hyperfine field of size 27.2 T.", "By Löwdin's projections in the DFT code, Au1's d orbitals hold 9.78 electrons, and dxy + dx²−y² − (dxz + dyz)/2 − dz² is −0.01, with z along the axis of Vzz; Au3's d orbitals hold 9.76 electrons, and dxy + dx²−y² − (dxz + dyz)/2 − dz² is −0.01, with z along the axis of Vzz; Au4's d orbitals hold 9.74 electrons, and dxy + dx²−y² − (dxz + dyz)/2 − dz² is 0.00, with z along the axis of Vzz. These counts move charge from anions to cations, so they compare only between sites with like neighbours, and to about 0.03 electron. A positive imbalance makes Vzz more positive, but uneven p orbitals, which aren't counted, often outweigh it.", "The isomer shift is against a source in Pt, from the density at the nucleus by a straight line that is fitted to the measured shifts of 12 sites. It misses those by nearly a fifth of their range, so the shift isn't given as a value."]}, "run_times": {"this_property": ["r²SCAN single point with electric field gradients (22 atoms, 540 k-points, spin-polarised): 2.6 min on 16 vCPUs (Intel Xeon).", "r²SCAN single point with electric field gradients on a coarser k-mesh as a check (22 atoms, 240 k-points, spin-polarised): 2.4 min on 16 vCPUs (Intel Xeon).", "r²SCAN single point, with its SCF unconverged (22 atoms, 240 k-points, spin-polarised): 6.7 min on 16 vCPUs (Intel Xeon).", "r²SCAN single point (22 atoms, 240 k-points, spin-polarised): 9.0 min on 32 vCPUs (Intel Xeon).", "Together these used 7.9 vCPU-hours."]}}